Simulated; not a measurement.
{"material": "amorphous Sc₂O₃", "defect": "electrons trapped by the film itself, singly and as a closed-shell pair", "method": "These results are calculated by density functional theory, in the hybrid HSE06 unless a key names another functional. The film is modelled by 6 periodic cells, with no surface, which were chosen from 11 for a low energy and a wide gap. First the learned potential PET-MAD-S 1.6 quenched them from the melt at about 300 K/ps, with springs to keep hot anions from pairing. r²SCAN then aged each by keeping whichever of over 100 local disturbances lowered it, and r²SCAN+rVV10 relaxed it to zero stress. Plain r²SCAN then relaxed its atoms once more. Each site is one cell, with the deepest trap that was found in it at each charge. A pair can lie elsewhere than a single carrier, or switch several bonds, so U needn't be one trap's. Our plane-wave PAW DFT code relaxed each charge at fixed volume and spin, first in r²SCAN (500 eV) from distorted starts and from the neighbouring charges' structures, and then in HSE06 (450 eV) from the best of those, at Γ. Spin–orbit coupling and zero-point motion are left out. Charged cells have Kumagai and Oba's correction, and vertical levels that of Gake et al., both in our own code, with the film's dielectric constants from perturbation theory in r²SCAN, at Γ in one to three of its cells.", "known_error": "In our tests, mostly on vacancies, H and main-group guests in oxides and nitrides, a site's thermodynamic level in HSE06 moved by 0.05 eV in VASP at the same structures (root mean square), by 0.2 in a cell four times as large, and by 0.2 with 60% more starts, which moved a mean of six sites by 0.1. Most hardly moved, and a few by 1 eV or more. Those starts moved HSE06's vertical levels by 0.4 eV, and formation energies in both HSE06 and r²SCAN by 0.2, apart from two sites in Si₃N₄. Where we compared them, HSE06's gaps of such cells lay from about 1.5 eV under measured ones (SiO₂ and AlN) to about 1 over (Nb₂O₅), so whether a level near an edge is in a real film's gap isn't settled.", "check_against_measurements": "In HSE06, eleven vertical levels in amorphous oxides were 0.9 eV from measured absorption, photoemission and detrapping energies (root mean square), which misses our bar of 0.6, though an absorption also has the attraction that these leave out. The error in a change was 1.2 eV, against 2.1 for predicting none. HSE06's thermodynamic levels in two silicate glasses failed against redox potentials in melts: under 80% of pairs were in order, and changes were worse than predicting none. A melt compensates each charge and these cells don't, and the errors follow the defect's charge, by about 1 eV for each unit.", "definitions": "A level is the Fermi level at which two relaxed charges are equal in energy, whatever barrier lies between them. A vertical level keeps the atoms of its first charge, and has no attraction between electron and hole. Each method's edges are its own highest filled and lowest empty levels of the same cell with nothing added. They can be tail states, and they and the film's own traps can lie on the miscoordinated atoms that a fast quench leaves. U is the level at which a charge gains an electron less that at which it loses one. A carrier counts as spread if under about half of it lies in a sphere of 15 atoms' volume. So small a cell can't hold a shallow, hydrogen-like state. A state with no unpaired electron is spin-restricted. Each method has its own state of each charge, which is the lowest that it found, except that one with a spread carrier has to be 0.7 eV lower to count. Charges that weren't tried can be lower, as the film itself can trap further carriers. A bond is any contact within 0.45 Å of the covalent radii's sum that no third atom bridges at over 80°. An atom's spin or share is that in its Voronoi cell.", "charges_tried": ["0", "−1", "−2"], "site": "2 of 6", "the_host_cells_atoms_by_number_of_bonds_in_r2scan": {"O": {"3": 11, "4": 45, "5": 7}, "Sc": {"5": 8, "6": 30, "7": 4}}, "structure_before_relaxing_made_from_the_r2scan_host": {"lattice_angstrom": [[10.679, -0.24, -0.028], [-0.235, 10.701, 0.098], [-0.025, 0.101, 10.913]], "positions_angstrom": {"O1": [5.92, 8.95, 7.25], "O2": [6.5, 0.96, 1.56], "O3": [4.73, 3.15, 10.09], "O4": [3.81, 9.25, 5.46], "O5": [9.81, 4.94, 9.51], "O6": [1.84, 2.61, 9.66], "O7": [7.62, 6.35, 4.8], "O8": [2.94, 4.02, 7.15], "O9": [4.9, 6.62, 2.49], "O10": [10.43, 7.69, 9.77], "O11": [0.27, 3.4, 7.5], "O12": [9.78, 7.19, 1.46], "O13": [8.66, 9.43, 6.65], "O14": [5.4, 3.87, 2.18], "O15": [4.37, 1.11, 4.86], "O16": [0.79, 4.89, 5.34], "O17": [3.0, 8.47, 8.51], "O18": [10.64, 4.6, 1.45], "O19": [6.37, 9.04, 4.39], "O20": [2.04, 5.55, 9.33], "O21": [6.69, 1.15, 6.98], "O22": [1.56, 1.5, 5.84], "O23": [7.28, 8.79, 1.49], "O24": [6.85, 0.42, 9.81], "O25": [7.48, 5.99, 2.14], "O26": [5.34, 8.42, 10.46], "O27": [2.29, 5.14, 2.94], "O28": [6.1, 3.7, 5.0], "O29": [8.24, 4.05, 6.85], "O30": [1.29, 0.36, 8.32], "O31": [7.5, 6.68, 7.44], "O32": [1.8, 9.59, 10.68], "O33": [0.9, 9.57, 5.97], "O34": [9.41, 0.89, 8.47], "O35": [2.54, 3.85, 0.85], "O36": [9.06, 3.63, 4.31], "O37": [9.48, 1.37, 5.72], "O38": [9.7, -0.19, 11.23], "O39": [3.92, 1.31, 7.78], "O40": [8.08, 3.59, 1.12], "O41": [8.03, 8.69, 9.21], "O42": [1.45, 1.08, 0.92], "O43": [2.27, 7.43, 3.95], "O44": [7.36, 2.96, 9.67], "O45": [1.53, 10.26, 3.21], "O46": [9.19, 9.48, 3.32], "O47": [4.82, 6.32, 5.17], "O48": [4.97, 6.29, 7.97], "O49": [2.33, 6.69, 6.5], "O50": [10.19, 6.74, 4.07], "O51": [10.32, 6.41, 6.93], "O52": [7.57, 6.5, 10.36], "O53": [10.01, 2.49, 10.49], "O54": [8.98, 1.26, 2.2], "O55": [6.88, 1.05, 4.25], "O56": [2.14, 6.92, 0.93], "O57": [3.67, 1.61, 2.14], "O58": [4.33, 9.41, 2.17], "O59": [0.57, 2.4, 3.29], "O60": [5.45, 3.69, 7.64], "O61": [4.99, 5.65, 10.79], "O62": [4.11, 0.42, 10.58], "O63": [3.42, 3.53, 4.47], "Sc64": [9.56, 3.13, 2.46], "Sc65": [4.39, 2.8, 6.05], "Sc66": [9.19, 6.71, 8.6], "Sc67": [9.34, 5.32, 5.41], "Sc68": [2.61, 10.26, 1.5], "Sc69": [2.02, 2.23, 7.72], "Sc70": [4.03, 4.77, 8.87], "Sc71": [5.4, 2.01, 3.08], "Sc72": [3.97, 7.75, 6.91], "Sc73": [6.36, 5.16, 6.64], "Sc74": [5.76, 1.93, 8.77], "Sc75": [3.26, 2.12, 0.15], "Sc76": [9.01, 8.55, 0.05], "Sc77": [5.55, 10.08, 0.5], "Sc78": [1.72, 7.7, 9.99], "Sc79": [8.94, 5.42, 0.62], "Sc80": [-0.39, 10.89, 6.84], "Sc81": [1.17, 5.24, 7.44], "Sc82": [2.37, 3.09, 2.8], "Sc83": [7.77, 2.39, 5.55], "Sc84": [7.61, 10.4, 8.22], "Sc85": [6.18, 7.11, 0.94], "Sc86": [0.82, 4.22, 10.56], "Sc87": [7.37, 8.13, 5.98], "Sc88": [0.87, 7.71, 5.48], "Sc89": [8.61, 7.55, 3.05], "Sc90": [3.53, 5.56, 1.33], "Sc91": [5.51, 10.53, 5.68], "Sc92": [6.29, 7.58, 8.94], "Sc93": [2.85, 10.33, 9.07], "Sc94": [9.14, 3.12, 8.57], "Sc95": [0.04, 0.42, 2.34], "Sc96": [6.23, 3.95, 0.29], "Sc97": [0.89, 6.57, 2.48], "Sc98": [4.29, 8.16, 3.73], "Sc99": [7.44, 10.43, 3.02], "Sc100": [6.1, 5.31, 3.58], "Sc101": [2.54, -0.04, 4.89], "Sc102": [2.83, 5.45, 4.86], "Sc103": [0.22, 2.91, 5.29], "Sc104": [8.21, 1.5, 0.21], "Sc105": [0.36, 1.0, 10.06]}}, "gap_in_hse06_ev": 5.66, "gap_in_r2scan_ev": 4.41, "levels": [{"charges": "0/−1", "above_valence_edge_in_hse06_ev": 5.09, "below_conduction_edge_in_hse06_ev": 0.58, "above_valence_edge_in_r2scan_ev": 4.25}, {"charges": "−1/−2", "above_valence_edge_in_hse06_ev": 5.61, "below_conduction_edge_in_hse06_ev": 0.06, "above_valence_edge_in_r2scan_ev": 4.68}, {"charges": "0/−2", "above_valence_edge_in_hse06_ev": 5.35, "below_conduction_edge_in_hse06_ev": 0.32, "above_valence_edge_in_r2scan_ev": 4.47}], "vertical_levels": [{"from_charge": "−1", "to_charge": "0", "above_valence_edge_in_hse06_ev": 3.93, "below_conduction_edge_in_hse06_ev": 1.73}, {"from_charge": "−2", "to_charge": "−1", "above_valence_edge_in_hse06_ev": 4.76, "below_conduction_edge_in_hse06_ev": 0.91}], "u_by_charge_in_hse06_ev": {"−1": 0.52}, "states_in_hse06": [{"charge": "0", "unpaired_electrons": 0, "lowest_of_the_charges_tried_at_fermi_levels": "below 5.09 eV", "unpaired_electrons_tried_in_either_method": [0], "starts": {"HSE06": 1, "r²SCAN": 2}, "largest_force_ev_per_angstrom": 0.029}, {"charge": "−1", "unpaired_electrons": 1, "carriers": "bound", "lowest_of_the_charges_tried_at_fermi_levels": "above 5.09 eV and below 5.61 eV", "correction_included_in_hse06_ev": 0.09, "atoms_with_most_spin": [{"atom": "Sc96", "spin": 0.44, "bonds": "O at 2.05, O at 2.09, O at 2.12, O at 2.13, O at 2.23 Å"}, {"atom": "Sc79", "spin": 0.24, "bonds": "O at 2.05, O at 2.11, O at 2.12, O at 2.18, O at 2.25, O at 2.28 Å"}], "other_minima": [{"uncorrected_energy_over_this_in_hse06_ev": 0.24, "unpaired_electrons": 1}, {"uncorrected_energy_over_this_in_hse06_ev": 0.32, "unpaired_electrons": 1}], "unpaired_electrons_tried_in_either_method": [1], "starts": {"HSE06": 6, "r²SCAN": 10}, "largest_force_ev_per_angstrom": 0.026, "relaxed_positions_of_atoms_that_moved_over_0.15_angstrom": {"O40": [8.05, 3.45, 1.21], "O41": [8.06, 8.81, 9.13], "O52": [7.72, 6.76, 10.36], "Sc79": [8.79, 5.32, 0.6]}}, {"charge": "−2", "unpaired_electrons": 0, "carriers": "bound", "lowest_of_the_charges_tried_at_fermi_levels": "above 5.61 eV", "correction_included_in_hse06_ev": 0.36, "trapped_pairs": [{"what": "a pair of electrons", "mainly_on": [{"atom": "Sc96", "share": 0.3, "bonds": "O at 2.04, O at 2.10, O at 2.17, O at 2.18, O at 2.24 Å"}, {"atom": "Sc79", "share": 0.21, "bonds": "O at 2.04, O at 2.13, O at 2.17, O at 2.21, O at 2.33, O at 2.34 Å"}, {"atom": "Sc85", "share": 0.16, "bonds": "O at 2.09, O at 2.11, O at 2.12, O at 2.15, O at 2.16, O at 2.32 Å"}]}], "unpaired_electrons_tried_in_either_method": [0], "starts": {"HSE06": 1, "r²SCAN": 14}, "largest_force_ev_per_angstrom": 0.023, "relaxed_positions_of_atoms_that_moved_over_0.15_angstrom": {"O7": [7.57, 6.29, 4.95], "O25": [7.51, 6.02, 2.31], "O32": [1.91, 9.5, 10.72], "O40": [8.0, 3.41, 1.23], "O41": [8.05, 8.88, 9.13], "O52": [7.81, 6.82, 10.32], "Sc79": [8.72, 5.32, 0.59], "Sc85": [6.23, 6.84, 0.84], "Sc92": [6.37, 7.71, 8.91], "Sc96": [6.2, 3.84, 0.38]}}]}